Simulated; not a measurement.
{"formula": "Zr5VFe4", "space_group": "P4/mmm", "property": "orbital make-up of the electronic states", "method": {"name": "r²SCAN, with Löwdin's projections of the states", "program": "our DFT code", "known_error": "In our tests on 61 crystals, our DFT code and VASP agreed within 0.05 eV on a centre and 1 point on a share nine times in ten, but another choice of orbitals often changes a share by 10 to 60% of itself, and typically moves a centre by 0.1 eV, or by 0.3 for an early metal's d and 0.7 for a metal's p."}, "notes": ["Our DFT code projects the states on free atoms' orbitals, made orthogonal by Löwdin's method, and our own script averages over energy, so counts and shares are approximate.", "A shell's centre is the mean energy of the middle 80% of its filled states, over all its element's atoms, and its marks are the means around their 10% and 90% points. Its count includes its share of the bonds, so a formally empty shell has one too.", "Energies are from the Fermi level, and states are counted down to −12 eV, or −17 for Zr 4d and V 3d. A shell may have gaps between its marks, so its centre is a mean and needn't be a level. Weight in a distant band can pull a mark far out, and the centre too.", "Densities of states are of both spins, and are converged to about 5%, except beside narrow peaks and in dips. Those at the Fermi level are averaged over about 0.1 eV, so beside a steep edge they take in its tail.", "The rest of the states lies in shells that aren't named, such as most elements' outer s, or in no orbital, as between the atoms. Most metals' empty p shells aren't projected on, so their neighbours' counts and shares take in part of that weight.", "The remaining notes are on the crystal's structure and ground state.", "r²SCAN puts the magnetic metals Cr, Fe and Co too low in energy beside many of their compounds, so one that has been made can seem unstable, most of all where that element is among its competing phases.", "r²SCAN can give a metal moments that are too large, or that the real one lacks, and can choose the wrong order."], "values": {"filled_shells": {"Zr 4d": {"electrons_per_atom": 3.2, "centre_eV": -2.01, "lower_mark_eV": -3.6, "upper_mark_eV": -0.6}, "V 3d": {"electrons_per_atom": 3.8, "centre_eV": -1.53, "lower_mark_eV": -2.7, "upper_mark_eV": -0.6}, "Fe 3d": {"electrons_per_atom": 6.9, "centre_eV": -1.57, "lower_mark_eV": -2.9, "upper_mark_eV": -0.5}}, "states_at_the_fermi_level_per_eV_per_atom": 0.47, "mean_states_per_eV_per_atom_in_ranges_from_the_fermi_level": {"−1.5 to 0 eV": 1.54, "−0.3 to 0 eV": 0.73, "0 to 0.3 eV": 0.46, "0 to 1.5 eV": 0.77}, "shares_at_the_fermi_level_percent": {"Fe 3d": 45, "Zr 4d": 31, "V 3d": 5, "the rest": 19}, "states_at_the_fermi_level_per_eV_per_atom_of_its_element": {"Zr 4d": 0.29, "V 3d": 0.24, "Fe 3d": 0.52}}, "structure": {"cell": {"a": 3.238, "c": 16.078}, "sites": [["Zr", "1a", 0, 0, 0], ["Zr", "2g", 0, 0, 0.1948], ["Zr", "2g", 0, 0, 0.3892], ["V", "1d", 0.5, 0.5, 0.5], ["Fe", "2h", 0.5, 0.5, 0.099], ["Fe", "2h", 0.5, 0.5, 0.2952]], "relaxed_in": "r²SCAN", "starting_structure": "a guess, made by putting other elements into a known structure and scaling its cell"}, "ground_state": {"method": "r²SCAN", "program": "our DFT code", "energy_above_hull_meV_per_atom": 96, "magnetic_order": "ferrimagnetic"}, "notes_on_the_results": {"notes": ["Within 1.5 eV of the Fermi level the density of states, per eV and atom and averaged over about 0.1 eV, is highest (2.00) at −1.30 eV. Within 1.5 eV of the Fermi level it is lowest (0.44) at +0.10 eV."]}, "run_times": {"this_property": ["Our DFT code, r²SCAN single point with density of states (20 atoms, 8×8×8 k-mesh, 15×15×15 k-mesh for the density of states, spin-polarised): 8.5 min on 16 vCPUs (AMD EPYC)."]}}